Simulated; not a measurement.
{"formula": "Zr4IrPt", "space_group": "P4/mcc", "property": "plasma frequency and Fermi velocity", "method": {"name": "r²SCAN", "program": "The DFT code and BoltzTraP2 26.3.1", "known_error": "In our tests on 28 metals, its plasma frequencies missed the measured ones by 13% in the median and were mostly too high, most of all in the magnets Fe and FeSn, at 1.7 and 2.6 times the measured."}, "notes": ["BoltzTraP2 interpolated the bands from 548 irreducible k-points. The sums over the Fermi surface are at 300 K, without spin–orbit coupling. The plasma frequency is Drude's, unscreened. All electrons are taken to have one mean free path λ, which isn't calculated. Correlations that make electrons heavier are left out."], "values": {"plasma_frequency_eV": 2.52, "rms_fermi_velocity_1e5_m_per_s": 2.17, "resistivity_times_mean_free_path_1e-16_ohm_m2": 18.5, "lowest_plasma_frequency_eV": 2.44, "highest_plasma_frequency_eV": 2.68, "resistivity_times_mean_free_path_along_best_axis_1e-16_ohm_m2": 17.8, "resistivity_times_mean_free_path_along_worst_axis_1e-16_ohm_m2": 18.8}, "structure": {"cell": {"a": 6.582, "c": 5.609}, "sites": [["Zr", "8m", 0.1599, 0.3311, 0], ["Ir", "2a", 0, 0, 0.25], ["Pt", "2c", 0.5, 0.5, 0.25]], "relaxed_in": "r²SCAN", "starting_structure": "a calculated one from the Alexandria database"}, "ground_state": {"method": "r²SCAN", "program": "dft", "energy_above_hull_meV_per_atom": 20, "magnetic_order": "none"}, "notes_on_the_results": {"notes": ["The plasma frequency is 2.44 eV in the ab plane and 2.68 along c, with a root mean square of 2.52. On their own k-mesh, these sums have 1.04 states per eV and atom at the Fermi level.", "The resistivity times λ is 18.8 × 10⁻¹⁶ Ω m² in the ab plane and 17.8 along c, with a harmonic mean of 18.5."]}, "run_times": {"this_property": ["r²SCAN single point with band energies (12 atoms, 180 k-points, bands at 42 k-points): 20 s on 4 vCPUs (AMD EPYC).", "r²SCAN single point with band energies, 6 runs (12 atoms, 180 k-points): from 10 s (bands at 90 k-points) to 27 s (bands at 320 k-points) on 16 vCPUs (AMD EPYC), summing to 2.0 min.", "BoltzTraP2, band interpolation and Boltzmann transport, 4 runs (12 atoms, 12 bands): from 3 s (90 irreducible k-points) to 5 s (548 irreducible k-points) on 4 vCPUs (AMD EPYC), summing to 16 s.", "Together these used 35 vCPU-minutes."]}}